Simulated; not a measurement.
{"formula": "Ag4SeS", "space_group": "P4mm", "property": "second-order optical susceptibility", "method": {"name": "r²SCAN perturbation theory to third order, for the electrons at low frequency with the ions held", "program": "The DFT code, with our own scripts for the figures over directions", "known_error": "In our tests on CdTe, ZnGeP₂, GaAs and ZnO, whose gaps in r²SCAN are under 1.5 eV, the largest entries were 1.2, 1.2, 1.35 and 3.2 times those measured with infrared light (ZnO's by Zu et al., arXiv:2304.14532), and a smaller entry was far rougher."}, "notes": ["The response has local fields but no excitons, and keeps r²SCAN's own gap, which is about 0.8 eV on its k-mesh, though a mesh can miss the band edges.", "d is half of χ⁽²⁾, in Voigt's notation with x, y and z along a, b and c. Symmetry, and Kleinman's at low frequency, gives the entries that aren't listed, and all change sign in the inverted crystal.", "A powder's d is Kurtz and Perry's root mean square over orientations, which ignores phase matching. The largest d is a size, without its sign.", "The remaining notes are on the crystal's structure and ground state.", "r²SCAN puts Cu's and Ag's filled d levels too high, so such a compound's gap is typically 0.6 to 1.1 eV too narrow, and can close."], "values": {"powder_d_pm_per_V": 7.51, "largest_d_with_pump_and_harmonic_polarised_alike_pm_per_V": 9.63, "light_polarised_for_that_d": "at θ = 27° from z, at any φ", "d_pm_per_V": {"d33": 9.42, "d31": 5.38}, "refractive_indices_for_light_polarised": {"across c": 2.879, "along c": 2.56}, "miller_ratio_pm_per_V": 0.025}, "structure": {"cell": {"a": 5.831, "c": 4.154}, "sites": [["Ag", "4d", 0.2517, 0.2517, 0], ["Se", "1a", 0, 0, 0.3566], ["S", "1b", 0.5, 0.5, 0.678]], "relaxed_in": "r²SCAN", "starting_structure": "a calculated one from the Open Quantum Materials Database"}, "ground_state": {"method": "r²SCAN", "program": "dft", "energy_above_hull_meV_per_atom": 16, "magnetic_order": "none"}, "notes_on_the_results": {"notes": ["Miller's ratio is the powder's d over the cube of the mean linear susceptibility. The run bounds its own numerical error at 0.01 pm/V in an entry of d.", "The remaining notes are on the crystal's structure and ground state.", "The crystal's relaxation began in space group P1 with 6 atoms in the primitive cell, and ended within 0.03 Å of the higher symmetry of space group P4mm."]}, "run_times": {"this_property": ["r²SCAN DFPT Raman tensors and χ⁽²⁾ with their ground state (6 atoms, 96 k-points, 972-point k-mesh for the density and further k-points of its own for the field's response): 16 min on 16 vCPUs (Intel Xeon)."]}}